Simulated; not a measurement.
{"formula": "La6Pt3Te", "space_group": "P2_1/m", "property": "relaxed structure and formation energy", "method": {"name": "r²SCAN", "program": "our DFT code", "known_error": "On alloys and other crystals with few anions or none in our tests, it missed measured formation enthalpies by 0.05 eV per atom and volumes by 1.5% on average. Its competing phases and elements may have used any of our builds. Put on one zero, their energies agreed within 0.13 meV per atom in nine of ten, but about one magnetic run in fifty ended in another state."}, "notes": ["The values with spin–orbit coupling rest on a further run, with no atom moved. All the others leave it out. In our tests on six compounds, our DFT code and VASP differed by 0.01 eV per atom on average in the coupling's effect on the formation energy.", "The hull is built from a list of measured and predicted phases of these elements, in the same method. Most of those were relaxed by a learned potential and then loosely by DFT, which in a few left the potential's cell as it was.", "In our tests the cohesive energies of 22 transition metals missed by 0.4 eV per atom on average, and a compound carries its elements' errors in proportion.", "The states at the Fermi level are averaged over about 0.1 eV.", "A label such as La1 counts that element's sites, in the structure's order.", "The formation energy is relative to double hcp La, fcc Pt and trigonal Te.", "Our list of phases has no other structure of this formula, so none was compared."], "structure": {"cell": {"a": 12.337, "b": 4.275, "c": 12.964, "beta": 110.58}, "sites": [["La", "2e", 0.0386, 0.25, 0.3858], ["La", "2e", 0.0841, 0.25, 0.923], ["La", "2e", 0.2591, 0.25, 0.6979], ["La", "2e", 0.4344, 0.25, 0.1224], ["La", "2e", 0.5756, 0.25, 0.4407], ["La", "2e", 0.7604, 0.25, 0.7294], ["Pt", "2e", 0.0873, 0.25, 0.1591], ["Pt", "2e", 0.5071, 0.25, 0.7147], ["Pt", "2e", 0.8287, 0.25, 0.4725], ["Te", "2e", 0.6959, 0.25, 0.0855]], "relaxed_in": "r²SCAN", "before_relaxation": {"source": "a calculated one from the Alexandria database", "space_group": "P2_1/m", "cell": {"a": 12.351, "b": 4.286, "c": 12.919, "beta": 110.77}, "sites": [["La", "2e", 0.0365, 0.25, 0.3839], ["La", "2e", 0.0875, 0.25, 0.9255], ["La", "2e", 0.2601, 0.25, 0.6994], ["La", "2e", 0.438, 0.25, 0.1191], ["La", "2e", 0.5769, 0.25, 0.4416], ["La", "2e", 0.7593, 0.25, 0.7319], ["Pt", "2e", 0.0846, 0.25, 0.159], ["Pt", "2e", 0.5073, 0.25, 0.7152], ["Pt", "2e", 0.8287, 0.25, 0.4727], ["Te", "2e", 0.6976, 0.25, 0.086]]}}, "values": {"formation_energy_eV_per_atom": -1.125, "energy_above_hull_meV_per_atom": 49, "cohesive_energy_eV_per_atom": 5.41, "band_gap_eV": 0.0, "states_at_fermi_level_per_eV_per_atom": 0.93, "unenhanced_sommerfeld_coefficient_mJ_per_K2_per_mol_of_atoms": 2.2, "density_g_per_cm3": 8.02, "volume_Å3_per_atom": 32.01, "magnetic_order": "none", "formation_energy_with_spin_orbit_eV_per_atom": -1.112, "band_gap_with_spin_orbit_eV": 0.0, "states_at_fermi_level_with_spin_orbit_per_eV_per_atom": 0.89, "dimensions_of_bonding": 3, "is_polar": false, "nearest_neighbours_Å": {"La–Pt": 2.87, "La–Te": 3.37}, "neighbours": {"La1": "4 Pt (2 at 2.92, 1 at 3.17 and 1 at 3.20 Å) and 7 La at 3.94 to 4.05 Å", "La2": "3 Pt (2 at 2.93 and 1 at 3.05 Å), 2 Te at 3.49 Å and 3 La (1 at 3.90 and 2 at 3.97 Å)", "La3": "3 Pt at 2.99 Å, 2 Te at 3.42 Å and 2 La at 3.81 Å", "La4": "2 Pt at 2.91 Å (94° apart), 3 Te (2 at 3.37 and 1 at 3.42 Å) and 1 La at 3.87 Å", "La5": "3 Pt (2 at 2.87 and 1 at 3.00 Å) and 6 La at 3.53 to 3.87 Å", "La6": "4 Pt (2 at 2.88, 1 at 3.06 and 1 at 3.71 Å) and 4 La (1 at 3.63, 1 at 3.90 and 2 at 3.94 Å)", "Pt1": "6 La at 2.88 to 3.20 Å [octahedron, uneven bonds, angles 81 to 106°]", "Pt2": "6 La at 2.87 to 3.06 Å [octahedron, angles 81 to 98°]", "Pt3": "7 La (6 at 2.92 to 3.17 and 1 at 3.71 Å)", "Te": "7 La (2 at 3.37, 3 at 3.42 and 2 at 3.49 Å)"}, "lowest_mixture_of_other_formulas": [{"formula": "La4Pt3", "space_group": "R-3c", "share_of_atoms": 0.467, "formation_energy_eV_per_atom": -1.126, "structure_is_from": "Alexandria"}, {"formula": "La7Pt3", "space_group": "P6_3mc", "share_of_atoms": 0.333, "formation_energy_eV_per_atom": -0.844, "structure_is_from": "the Materials Project"}, {"formula": "LaTe", "space_group": "Fm-3m", "share_of_atoms": 0.2, "formation_energy_eV_per_atom": -1.836, "structure_is_from": "the Materials Project"}], "energy_above_that_mixture_meV_per_atom": 49}, "notes_on_the_results": {"notes": ["DFT reaches this structure both by itself and after a learned potential has taken the relaxation's first steps. No distortion of lower symmetry was looked for, except any that an order of spins or orbitals brings, so the crystal may be unstable against one.", "Through their 2 Te, La2 and La3 each share edges with 2 La, and corners with 8 La (La–Te–La 76 to 161°). Through its 3 Te, La4 shares edges with 4 La, and corners with 10 La (La–Te–La 77 to 161°). That count leaves out Pt.", "No lower state came from starting with parallel or opposed spins. The relaxation ended with a net 0.50 μB in its cell of 20 atoms, which counts as only a trace, so the final run had no spin."]}, "run_times": {"relaxation_and_ground_state": ["The learned potential PET-MAD, first guess at the structure, which DFT may not use (20 atoms): 13 s on 4 vCPUs (AMD EPYC).", "Our DFT code, r²SCAN single point, 2 runs (20 atoms, 18 k-points, spin-polarised): 2.2 to 2.3 min each on 4 vCPUs (Intel Xeon).", "Our DFT code, r²SCAN single point, 13 runs (20 atoms): from 23 s (56 k-points, light settings) to 4.4 min (56 k-points, spin-polarised, light settings) on 16 vCPUs, summing to 23 min.", "Our DFT code, r²SCAN relaxation, 3 runs (20 atoms, spin-polarised): from 2.1 min (32 k-points, 6 steps) to 6.4 min (70 k-points, 9 steps) on 16 vCPUs (Intel Xeon), summing to 12 min.", "Our DFT code, r²SCAN single point with band energies (20 atoms, 72 k-points, bands at 117 k-points): 98 s on 16 vCPUs (Intel Xeon).", "Our DFT code, r²SCAN single point with density of states (20 atoms, 36 k-points, 288-point k-mesh for the density of states): 40 s on 16 vCPUs (AMD EPYC).", "Our DFT code, r²SCAN+SOC single point with density of states (20 atoms, 36 k-points, 288-point k-mesh for the density of states): 3.3 min on 16 vCPUs (Intel Xeon).", "Together these used 11 vCPU-hours."]}}